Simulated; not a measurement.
{"formula": "TiFeSi", "space_group": "P-62m", "property": "electric field gradients and quadrupole couplings", "method": {"name": "r²SCAN", "program": "dft", "known_error": "In our tests on 74 crystals, none a known magnet or with a U, 83 quadrupole couplings lay typically 10% from the measured ones, but small ones can be far off, and in four salts with nearly degenerate d orbitals Fe's Mössbauer splittings were mostly 1.6 to 3 times too large."}, "notes": ["The gradients are for atoms at rest. Vzz is the tensor's principal value of largest size. A coupling is the size of eQVzz/h, for the isotope's tabulated quadrupole moment Q (Stone, IAEA, INDC(NDS)-0833, 2021). A site's number counts its element's sites in the structure's order.", "The remaining notes are on the crystal's structure and ground state.", "r²SCAN can give a metal moments that are too large, or that the real one lacks, and can choose the wrong order."], "caution": "Some of these results are doubtful; see the notes after them.", "structure": {"cell": {"a": 6.411, "c": 3.334}, "sites": [["Ti", "3f", 0.408, 0, 0], ["Fe", "3g", 0.7458, 0, 0.5], ["Si", "1a", 0, 0, 0], ["Si", "2d", "1/3", "2/3", 0.5]], "relaxed_in": "r²SCAN", "starting_structure": "a calculated one from the Alexandria database"}, "values": {"sites": {"Ti": {"Vzz_1e21_V_per_m2": 0.79, "asymmetry": 0.52, "Vzz_axis": "at right angles to c", "isotope": "49Ti", "quadrupole_coupling_size_MHz": 4.75, "highest_NQR_line_MHz": 0.989}, "Fe": {"Vzz_1e21_V_per_m2": -1.68, "asymmetry": 0.99}, "Si1": {"Vzz_1e21_V_per_m2": -0.44, "asymmetry": 0.32}, "Si2": {"Vzz_1e21_V_per_m2": 1.47, "asymmetry": 0.11}}}, "ground_state": {"method": "r²SCAN", "program": "dft", "energy_above_hull_meV_per_atom": 0, "magnetic_order": "antiferromagnetic"}, "notes_on_the_results": {"notes": ["At Fe, Si1 and Si2, a coarser mesh of k-points may change the gradient by up to a quarter, or by 0.04 × 10²¹ V/m² where it is small.", "The gradients are those of the magnetic state, whose order, uneven filling of the orbitals or slight distortion can give a site a gradient or an asymmetry that the structure's symmetry forbids. Where it makes a site's atoms differ, the largest is given. Vzz runs from +0.56 to +0.79 at Ti and from −1.68 to +1.48 at Fe. An NQR line leaves out the hyperfine field of that order, which would split it.", "Where the asymmetry is near 1, Vzz's sign and axis say little.", "The remaining notes are on the crystal's structure and ground state.", "A non-collinear magnetic order, of which none was calculated, is likely to be lower.", "In its magnetic order, a distortion strains the crystal by up to 0.6% and shifts atoms by up to 0.02 Å, which is averaged out in the structure that is given."]}, "run_times": {"this_property": ["r²SCAN single point with electric field gradients, 2 runs (18 atoms, spin-polarised): 2.9 min (728 k-points) and 3.3 min (396 k-points) on 16 vCPUs (AMD EPYC)."]}}